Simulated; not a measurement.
{"formula": "RuCu3Zn4", "space_group": "P4/mmm", "property": "relaxed structure and formation energy", "method": {"name": "r²SCAN", "program": "dft", "known_error": "On alloys and other crystals with few anions or none in our tests, it missed measured formation enthalpies by 0.05 eV per atom and volumes by 1.5% on average. Its competing phases and elements may have used any of our builds. Put on one zero, their energies agreed within 0.13 meV per atom in nine of ten, but about one magnetic run in fifty ended in another state."}, "notes": ["The hull is built from a list of measured and predicted phases of these elements, in the same method. Most of those were relaxed by a learned potential and then loosely by DFT, which in a few left the potential's cell as it was.", "In our tests the cohesive energies of 22 transition metals missed by 0.4 eV per atom on average, and a compound carries its elements' errors in proportion.", "The states at the Fermi level are averaged over about 0.1 eV.", "A label such as Cu1 counts that element's sites, in the structure's order.", "The formation energy is relative to hcp Ru, fcc Cu and hcp Zn.", "Our list of phases has no other structure of this formula, so none was compared."], "structure": {"cell": {"a": 3.941, "c": 6.538}, "sites": [["Ru", "1a", 0, 0, 0], ["Cu", "1b", 0, 0, 0.5], ["Cu", "1c", 0.5, 0.5, 0], ["Cu", "1d", 0.5, 0.5, 0.5], ["Zn", "4i", 0, 0.5, 0.254]], "relaxed_in": "r²SCAN", "before_relaxation": {"source": "a calculated one from the Alexandria database", "space_group": "P4/mmm", "cell": {"a": 3.939, "c": 6.844}, "sites": [["Ru", "1a", 0, 0, 0], ["Cu", "1b", 0, 0, 0.5], ["Cu", "1c", 0.5, 0.5, 0], ["Cu", "1d", 0.5, 0.5, 0.5], ["Zn", "4i", 0, 0.5, 0.2515]]}}, "values": {"formation_energy_eV_per_atom": -0.092, "energy_above_hull_meV_per_atom": 34, "cohesive_energy_eV_per_atom": 3.07, "band_gap_eV": 0.0, "states_at_fermi_level_per_eV_per_atom": 0.36, "unenhanced_sommerfeld_coefficient_mJ_per_K2_per_mol_of_atoms": 0.86, "density_g_per_cm3": 9.05, "volume_Å3_per_atom": 12.69, "magnetic_order": "none", "dimensions_of_bonding": 3, "is_polar": false, "nearest_neighbours_Å": {"Cu–Zn": 2.54, "Ru–Zn": 2.58}, "neighbours": {"Ru": "8 Zn at 2.58 Å and 4 Cu at 2.79 Å [cuboctahedron]", "Cu1": "8 Zn at 2.54 Å and 4 Cu at 2.79 Å [cuboctahedron]", "Cu2": "8 Zn at 2.58 Å and 4 Ru at 2.79 Å [cuboctahedron]", "Cu3": "8 Zn at 2.54 Å and 4 Cu at 2.79 Å [cuboctahedron]", "Zn": "6 Cu (4 at 2.54 and 2 at 2.58 Å), 2 Ru at 2.58 Å and 4 Zn at 2.79 Å [cuboctahedron]"}, "shortest_distances_of_other_pairs_Å": {"Ru–Ru": 3.94}, "lowest_mixture_of_other_formulas": [{"formula": "Cu3Zn", "space_group": "Pm-3m", "share_of_atoms": 0.5, "formation_energy_eV_per_atom": -0.076, "structure_is_by_analogy": true}, {"formula": "RuZn3", "space_group": "I4/mmm", "share_of_atoms": 0.5, "formation_energy_eV_per_atom": -0.175, "structure_is_from": "the Materials Project"}], "energy_above_that_mixture_meV_per_atom": 34}, "notes_on_the_results": {"notes": ["DFT reaches this structure both by itself and after a learned potential has taken the relaxation's first steps. No distortion of lower symmetry was looked for, except any that an order of spins or orbitals brings, so the crystal may be unstable against one.", "No lower state came from starting with parallel or opposed spins."]}, "run_times": {"relaxation_and_ground_state": ["The learned potential PET-MAD, first guess at the structure, which DFT may not use (8 atoms): 14 s on 4 vCPUs (AMD EPYC).", "r²SCAN single point, 13 runs: from 7 s (8 atoms, 300 k-points, light settings) to 25 s (16 atoms, 150 k-points, spin-polarised, light settings) on 4 vCPUs (AMD EPYC), summing to 2.9 min.", "r²SCAN single point (16 atoms, 192 k-points, spin-polarised, light settings): 15 s on 16 vCPUs (AMD EPYC).", "r²SCAN relaxation, 4 runs (8 atoms): from 12 s (384 k-points, 2 steps) to 25 s (384 k-points, 9 steps) on 4 vCPUs (AMD EPYC), summing to 69 s.", "r²SCAN single point with band energies (8 atoms, 392 k-points, bands at 205 k-points): 15 s on 4 vCPUs (AMD EPYC).", "Together these used 22 vCPU-minutes."]}}